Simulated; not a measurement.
{"formula": "PtRhTe2", "space_group": "R3m", "property": "orbital make-up of the electronic states", "method": {"name": "r²SCAN+rVV10, with Löwdin's projections of the states", "program": "our DFT code", "known_error": "In our tests on 61 crystals, our DFT code and VASP agreed within 0.05 eV on a centre and 1 point on a share nine times in ten, but another choice of orbitals often changes a share by 10 to 60% of itself, and typically moves a centre by 0.1 eV, or by 0.3 for an early metal's d and 0.7 for a metal's p."}, "notes": ["Our DFT code projects the states on free atoms' orbitals, made orthogonal by Löwdin's method, and our own script averages over energy, so counts and shares are approximate.", "A shell's centre is the mean energy of the middle 80% of its filled states, over all its element's atoms, and its marks are the means around their 10% and 90% points. Its count includes its share of the bonds, so a formally empty shell has one too.", "Energies are from the Fermi level, and states are counted down to −12 eV, or −17 for Te 5s and Te 5p. A shell may have gaps between its marks, so its centre is a mean and needn't be a level. Weight in a distant band can pull a mark far out, and the centre too.", "Densities of states are of both spins, and are converged to about 5%, except beside narrow peaks and in dips. Those at the Fermi level are averaged over about 0.1 eV, so beside a steep edge they take in its tail.", "The rest of the states lies in shells that aren't named, such as most elements' outer s, or in no orbital, as between the atoms. Most metals' empty p shells aren't projected on, so their neighbours' counts and shares take in part of that weight.", "These states are calculated without spin–orbit coupling, which would split Pt 5d and Te 5p."], "structure": {"cell": {"a": 3.946, "c": 20.002}, "sites": [["Pt", "3a", 0, 0, 0], ["Rh", "3a", 0, 0, 0.2596], ["Te", "3a", 0, 0, 0.5345], ["Te", "3a", 0, 0, 0.7272]], "relaxed_in": "r²SCAN+rVV10", "starting_structure": "a calculated one from the Alexandria database"}, "values": {"filled_shells": {"Pt 5d": {"electrons_per_atom": 8.9, "centre_eV": -3.41, "lower_mark_eV": -5.4, "upper_mark_eV": -1.3}, "Rh 4d": {"electrons_per_atom": 8.4, "centre_eV": -2.21, "lower_mark_eV": -4.7, "upper_mark_eV": -0.7}, "Te 5s": {"electrons_per_atom": 1.8, "centre_eV": -11.75, "lower_mark_eV": -12.8, "upper_mark_eV": -6.4}, "Te 5p": {"electrons_per_atom": 4.0, "centre_eV": -3.65, "lower_mark_eV": -6.0, "upper_mark_eV": -0.7}}, "states_at_the_fermi_level_per_eV_per_atom": 0.54, "mean_states_per_eV_per_atom_in_ranges_from_the_fermi_level": {"−1.5 to 0 eV": 1.13, "−0.3 to 0 eV": 0.58, "0 to 0.3 eV": 0.54, "0 to 1.5 eV": 0.42}, "shares_at_the_fermi_level_percent": {"Te 5p": 51, "Rh 4d": 27, "Pt 5d": 12, "Te 5s": 2, "the rest": 8}, "states_at_the_fermi_level_per_eV_per_atom_of_its_element": {"Pt 5d": 0.26, "Rh 4d": 0.58, "Te 5s": 0.023, "Te 5p": 0.54}}, "ground_state": {"method": "r²SCAN+rVV10", "program": "our DFT code", "energy_above_hull_meV_per_atom": 118, "magnetic_order": "none"}, "repeats": [{"of": "the analysis of the shells", "report": ["Our own script projected VASP's r²SCAN+rVV10 states of our DFT code's structure on free atoms' orbitals, made orthogonal by Löwdin's method, so counts and shares are approximate.", "Filled states per atom, of the shells that this analysis covers, with their centre, and in brackets their mean energies around the 10% and the 90% mark: Pt 5d, 8.9 electrons at −3.42 eV (−5.38 to −1.30); Rh 4d, 8.4 electrons at −2.21 eV (−4.72 to −0.75); Te 5s, 1.8 electrons at −11.76 eV (−12.80 to −6.52); Te 5p, 4.0 electrons at −3.65 eV (−6.00 to −0.69).", "Energies are from the Fermi level, and states are counted down to −12 eV, or −17 for Te 5s and Te 5p. A shell may have gaps between its marks, and a little weight in a distant band can pull either one far out."]}, {"of": "the analysis of the Fermi level", "report": ["Our own script projected VASP's r²SCAN+rVV10 states of our DFT code's structure on free atoms' orbitals, made orthogonal by Löwdin's method, so counts and shares are approximate.", "States at the Fermi level, per eV and per atom of each element: Pt 5d 0.245, Rh 4d 0.552, Te 5s 0.021 and Te 5p 0.515. So the states there are 12% Pt 5d, 27% Rh 4d, 2% Te 5s, 51% Te 5p and 8% in other orbitals.", "All the states, of both spins, per eV and atom: 0.508 at the Fermi level. Below it they average 0.575 over 0.3 eV and 1.130 over 1.5 eV, and above it 0.538 and 0.416.", "Within 1.5 eV of the Fermi level, and averaged over about 0.1 eV, that density is highest (2.25) at −1.30 eV, and stays above half of that from −1.73 to −0.83 eV, which reaches beyond those 1.5 eV. It is lowest (0.24) at the upper end of that range."]}], "notes_on_the_results": {"notes": ["Within 1.5 eV of the Fermi level the density of states, per eV and atom and averaged over about 0.1 eV, is highest (2.24) at −1.30 eV. It stays above half of that from −1.73 to −0.83 eV, which reaches beyond those 1.5 eV. Within 1.5 eV of the Fermi level it is lowest (0.24) at the upper end of that range."]}, "run_times": {"this_property": ["Our DFT code, r²SCAN+rVV10 single point with density of states (4 atoms, 11×11×11 k-mesh, 19×19×19 k-mesh for the density of states): 28 s on 16 vCPUs (Intel Xeon)."]}}